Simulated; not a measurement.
{"formula": "La5Sn2Ge", "space_group": "Pbam", "property": "magnetic moments under pressure", "method": {"name": "r²SCAN, from cells of slightly less and more volume with the shape and atoms relaxed, at 0 K", "program": "dft", "known_error": "In our tests of r²SCAN on three strongly magnetic metals, the net moment's fall with pressure was within 12% of the measured one in two of them, but three times too small in YFe₂, and in 29 crystals whose d ln m/d ln V was 1 or more, another meta-GGA found no magnetic order in half, and typically differed by a factor of two in the rest."}, "notes": ["The values leave out spin–orbit coupling.", "The remaining notes are on the crystal's structure and ground state.", "r²SCAN can give a metal moments that are too large, or that the real one lacks, and can choose the wrong order."], "caution": "The crystal's structure or ground state is in some doubt; see the notes after the results.", "structure": {"cell": {"a": 8.533, "b": 13.103, "c": 4.8}, "sites": [["La", "2a", 0, 0, 0], ["La", "4g", 0.1466, 0.2918, 0], ["La", "4h", 0.1986, 0.5687, 0.5], ["Sn", "4h", 0.0768, 0.8286, 0.5], ["Ge", "2c", 0, 0.5, 0]], "relaxed_in": "r²SCAN", "starting_structure": "a calculated one from the Alexandria database"}, "values": {"log_moment_slope_with_log_volume": 0.52, "hydrostatic_bulk_modulus_GPa": 47.8}, "ground_state": {"method": "r²SCAN", "program": "dft", "energy_above_hull_meV_per_atom": 20, "magnetic_order": "ferromagnetic", "kind_of_order_is_decided_in_this_method": false}, "notes_on_the_results": {"notes": ["With 2% less and more volume (steps of 0.02 in ln V), and the shape and atoms relaxed, in the same magnetic order, the pressure changes by +0.99 and −0.92 GPa, which is a bulk modulus of 47.8 GPa. Each 1% of volume changes a by 0.49%, b by 0.32% and c by 0.19%.", "The integral of the spin density's size, which is 0.40 μB per atom, changes by −1.06% when squeezed and by +1.01% when stretched, so d ln m/d ln V is 0.52. The net moment changes by −0.021 and +0.020 μB per formula unit.", "The remaining notes are on the crystal's structure and ground state.", "The crystal lies 20 meV per atom above another structure of this formula, one built by analogy with a form of La₅TcSn₂, in space group Pnma.", "The magnetic order is undecided, since the lowest states are too close to rank with confidence."]}, "run_times": {"this_property": ["r²SCAN relaxation in a fixed cell, 6 runs (16 atoms, 180 k-points, spin-polarised): from 2.0 min (1 step) to 4.8 min (4 steps) on 16 vCPUs (Intel Xeon), summing to 19 min."]}}